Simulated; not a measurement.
{"formula": "SrBe2N2", "space_group": "I4/mcm", "property": "point defect", "of": {"defect": "interstitial N"}, "method": {"name": "DD-RSH-CAM supercell at one k-point, with the atoms held where r²SCAN left them after a search in PBEsol, and corrected for its size", "program": "VASP 6.6.1, with our DFT code for the band gap and the permittivities, and pydefect 0.10.1 for the correction"}, "notes": ["Charges from +1 to −3 were calculated, in a supercell of 80 atoms whose images lie 10.9 Å apart. There, at one mean-value k-point, away from Γ, VASP relaxed 18 defect structures with PBEsol, and then, with r²SCAN, the best at each charge that the defect held. A relaxation stops, often at its first step in the second functional, once it is predicted to gain under 4 meV more in the first or 8 meV in the second, and that gain is counted. One that runs out of steps may have up to 50 meV left. The size correction (after Kumagai and Oba) uses a static permittivity of 10.3 to 15.2 by axis.", "Each charge's spin was chosen at a k-point that splits degenerate levels, and in PBEsol unless another came close there, so a higher one may be the true one. Only its likeliest places were calculated, so a lower one may have been missed. Only the nearest neighbours are listed, so longer bonds may be left out.", "The remaining notes are on the crystal's structure and ground state.", "The gap in r²SCAN is typically 20 to 30% too narrow, by our tests."], "caution": "Some of these results are doubtful; see the notes after them.", "values": {"host_band_gap_eV": 3.84, "stable_charges": null, "transition_levels": [{"charges": "+1/0", "above_valence_band_eV": 1.38, "below_conduction_band_eV": 2.46}, {"charges": "0/-1", "above_valence_band_eV": 2.13, "below_conduction_band_eV": 1.71}]}, "structure": {"cell": {"a": 5.598, "c": 7.564}, "sites": [["Sr", "4a", 0, 0, 0.25], ["Be", "8h", 0.127, 0.627, 0], ["N", "8h", 0.3321, 0.8321, 0]], "relaxed_in": "r²SCAN", "starting_structure": "a measured one from the Crystallography Open Database"}, "ground_state": {"method": "r²SCAN", "program": "our DFT code", "energy_above_hull_meV_per_atom": 0, "magnetic_order": "none"}, "notes_on_the_results": {"notes": ["VASP then ran DD-RSH-CAM on five of the defect's structures and on the perfect cell, with the atoms held. Those are the states that were stable in r²SCAN or might become so, and the hybrid hasn't tested any other charge. The valence-band top is the perfect cell's highest level, moved by r²SCAN's step from its k-point to the true top, and the gap of 3.8 eV is DD-RSH-CAM's by our DFT code. DD-RSH-CAM's share of exact exchange falls from 100% at short range to 22% at long range, which is the inverse of the crystal's electronic permittivity, and is half way between at 0.4 Å.", "The study in r²SCAN has these doubts. A separate search, for the crystal's doping limits, found this defect lower, with a formation energy at the valence-band top of 2.15 eV at a charge of +3. So which charges are stable isn't settled, nor is any level or energy that this undercuts. The hybrid ran only on its structures, so a level beside a charge of +3 isn't settled here either.", "As the Fermi level rises through the gap, the defect's charge seems to go from +1 to 0, then −1. (+1/0) lies 1.38 eV above the valence-band top and 2.46 eV below the conduction-band bottom. (0/−1) lies 2.13 eV above the valence-band top and 1.71 eV below the conduction-band bottom.", "Counting from the valence-band top, the study from r²SCAN's energies, in HSE06's gap of 3.1 eV, has (+1/0) at 0.84 eV; (0/−1) at 1.54 eV. That puts (+1/0) 2.23 eV and (0/−1) 1.53 eV below HSE06's conduction-band bottom.", "At a charge of −1, it has 1 N at 1.57 Å and 3 Be at 1.75 Å, and one N atom has moved 0.8 Å away from it. At a charge of 0, with one unpaired electron and 85% of the atoms' spin on two N, it has 1 N at 1.41 Å, and one N atom has moved 0.7 Å away from it. At a charge of +1, with two unpaired electrons and 79% of the atoms' spin on two N, it has 1 N at 1.32 Å.", "At a charge of +1, DD-RSH-CAM leaves a force of 1.7 eV/Å, net of any in the perfect cell, on an atom, so that state might gain up to some tenths of an eV by relaxing."], "on_the_method": {"known_error": "This sort of defect wasn't checked systematically, but donors' levels deeper than 0.1 eV were 0.4 eV from measured ones on average, and anion vacancies' 0.2 eV."}}, "run_times": {"this_property": ["Our DFT code, r²SCAN DFPT permittivity and Born charges with their ground state (10 atoms, 5×5×5 k-mesh, further k-points of its own for the field's response): 5 s on 16 vCPUs (AMD EPYC).", "Our DFT code, RPA@r²SCAN dielectric matrix at one q-point with its ground state (10 atoms, 4 k-points, 1,064 empty bands, 150 eV screening cutoff): 7 s on 16 vCPUs (AMD EPYC).", "Our DFT code, DD-RSH-CAM single point (10 atoms, 75 k-points): 14 s on 16 vCPUs (AMD EPYC).", "Our DFT code, DD-RSH-CAM's screened stand-in single point with band energies (10 atoms, 75 k-points, bands at 6 k-points): 35 s on 16 vCPUs (AMD EPYC).", "Our DFT code, r²SCAN single point (10 atoms, 75 k-points): 5 s on 4 vCPUs (Intel Xeon 6975P-C).", "Our DFT code, HSE06 single point with band energies (10 atoms, 75 k-points, bands at 6 k-points): 44 s on 16 vCPUs (AMD EPYC).", "Our DFT code, r²SCAN single point with band energies (10 atoms, 6×6×6 k-mesh, bands at 4 k-points): 7 s on 4 vCPUs (Intel Xeon 6975P-C).", "Our DFT code, r²SCAN DFPT Γ-point phonons, permittivity and Born charges with their ground state (10 atoms, 5×5×5 k-mesh, further k-points of its own for the field's response): 14 s on 16 vCPUs (AMD EPYC).", "pydefect, finite-size charge corrections, 24 runs: 2 to 3 s each on 4 vCPUs, summing to 49 s.", "Its runs, timed or not, include those on the perfect crystal, and the semilocal search for the defect's structures."]}}